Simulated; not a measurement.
{"reaction": "[Co(C₆H₅N₃)(H₂O)₅]³⁺ + e⁻ ⇌ [Co(C₆H₅N₃)(H₂O)₅]²⁺", "what": "Reduction of Co(III) with 1 × benzotriazole, at a net charge of +3, to Co(II), with no proton", "ligand": {"name": "benzotriazole", "as_a_neutral_molecule": "C₆H₅N₃", "SMILES_without_its_movable_protons,_and_with_its_donors_numbered": "c12ccccc1[n-:1][n:2][n:3]2"}, "about": "An equilibrium in water at 25 °C and infinite dilution, of the sort that decides what wet etches, cleans and polishes dissolve and keep in solution. A complex here has one central atom, and is given in its lowest form found, with whatever number of bound waters that has. Ions and ligands are crossed to fill series, so many of these species would really precipitate, polymerise or react further, or form too slowly to be seen, and none of that is considered.", "series": ["Reduction of M(III) with 1 × benzotriazole, at a net charge of +3, to M(II), with no proton", "Reduction of Co(III) with 1 × L, at a net charge of +3, to Co(II), with no proton", "Reduction of Co(III) with n × benzotriazole, at a net charge of +3, to Co(II), with no proton", "Reduction of Co(III) with 1 × benzotriazole, at a net charge of q, to Co(II), with no proton"], "method": {"solvent": "There are two models of the water, both inside a continuum. The fuller one gives each solute 12 explicit outer waters, beyond any that are bound to its centre. The other has no outer waters. The continuum has no hydrogen bonds, and hydrates small or highly charged ions too weakly, so without outer waters a reaction that neutralises charge is often too favourable by many powers of ten.", "structures": "The learned potential OrbMol-v2, with a cheap continuum and corrections from DFT, searched the number of bound waters, the donors, the protons' places, the shape and the conformation. The lowest forms were then relaxed in B3LYP-D4 by PySCF, in C-PCM water with SMD's radii, with def2-SVP on H to F, def2-TZVP on heavier atoms (less the main groups' f functions), and diffuse functions on N, chalcogens and halogens. They were ranked by their free energy in ωB97M-V, the main method, less 8 kJ/mol for each bound water, which is our estimate of its gain from outer waters. The lowest was given outer waters, as were any close second and any likely form with one or two more bound waters, which may last only among outer ones. The lowest of those was then taken, by that method and the potential's vibrations, or by DFT's own where those were in doubt. It's used in every method. The model with no outer waters uses the form from which that cluster was begun, which needn't be its own lowest. Except under its clusters, a species is described below as it is with no outer waters.", "outer_waters": "The learned potential searched about 250 arrangements of the outer waters on that form, and B3LYP-D4 relaxed the whole of the likeliest cluster in which the solute keeps its protons and ligands. Its vibrations are from one-sided differences of DFT's forces, less the potential's estimate of their anharmonic error. A solute X has the chemical potential of X(H₂O)₁₂, less that of (H₂O)₁₂ at a twelfth of the liquid's concentration. One minimum so stands for the liquid's many arrangements. Bound waters may come off as it relaxes, which leaves more than 12 outer ones, and those further ones are subtracted at water's own chemical potential. The solute's conformation isn't searched again among the waters, so it may keep an inner hydrogen bond that they would really open. A free ligand, or an ion with only water's ligands, usually has the mean of two or three independent searches. Any CCSD(T) value with outer waters is ωB97M-V's, plus what CCSD(T) changes in the reaction without them, in which each proton is for this counted as H₃O⁺ less H₂O. There is none if a species has another form among the waters.", "free_energies": "All methods share the terms for nuclear motion: a rigid rotor with B3LYP-D4's unscaled harmonic vibrations, from differences of its forces, with Grimme's free-rotor entropy for modes under about 100 cm⁻¹. Small imaginary wavenumbers, which waters' nearly free turns often give, count as real. The terms include the spin's multiplicity and the symmetry number, which for a complex and its clusters is that of its donors on the nearest ideal polyhedron, halved if it's chiral and its ligand isn't. A linear complex has the whole molecule's, if that is larger. Other forms, conformers and orbital degeneracy aren't counted. Solutes are at 1 mol/L, and water is the pure liquid.", "stand_ins": "So it searched again, with a closed-shell element standing in for the centre, for the forms of [Co(C₆H₅N₃)(H₂O)₅]³⁺. DFT relaxed both results with the real element, and the second was taken if it was clearly lower or a new form.", "energies": "Final energies are single points by PySCF, in the def2-TZVPD basis with density fitting, in SMD's continuum of water at 25 °C, with SMD18's radii for Br and I and at least 2 Å for each metal. Elements past Kr have def2's scalar-relativistic core potentials, and there is no other relativity, no spin–orbit coupling and no counterpoise correction. The second continuum is C-PCM, with 1.2 times the van der Waals radii (1.32 Å for H, and at least 2.4 Å for metals) and no surface tensions. The values in a vacuum are on the same structures. There most ions with two or more negative charges don't bind their last electrons, which only the basis holds in. Open shells are unrestricted. Several fillings of the centre's open shell were tried where its levels lie close. ", "water": "With outer waters, a water molecule's chemical potential is the step from (H₂O)₁₂ to (H₂O)₁₃, by the means of about 16 searches of each. Without them, it's that of one molecule in the continuum, at 55.34 mol/L.", "protons": "With outer waters, the proton's chemical potential is calculated, as the step from (H₂O)₁₂ to H⁺(H₂O)₁₂. Without them it isn't calculated: its hydration free energy is −1112.5 kJ/mol, which Tissandier and colleagues derived from measurements (as given by Kelly, Cramer and Truhlar, J. Phys. Chem. B 111, 408).", "electrons": "The electron is at the standard hydrogen electrode, with H₂ gas at 1 bar calculated in the same method.", "properties": "Charges, spins and Wiberg's bond orders are of ωB97M-V's orbitals in SMD, in intrinsic atomic orbitals that are built on the free atoms' Hartree–Fock orbitals. The frontier levels are that calculation's too, where the lowest empty one is often a diffuse state, and the dipole is about the centre of mass.", "tests": "Of 464 species that were searched again with twice the starts, 13 came out over 14 kJ/mol lower with outer waters, which is 2.5 powers of ten in a constant, and 13 as much higher. The largest fall was 25 kJ/mol. Of 925 searches of outer waters on ions that had several, 1 ended over 25 kJ/mol above their middle one, or the lower of two. Such a stray is left out, but wouldn't be noticed in a complex with a ligand, which nearly always has only one. In 189 reactions with no outer waters, ωB97M-V/def2-QZVPPD was 2.9 kJ/mol from the main method on average (4.2% of their free energies' mean size). In 189 reactions with no outer waters, ωB97M-V by Psi4 was 0.9 kJ/mol from the main method on average (1.3% of their free energies' mean size).", "runs": "The runs below include those on rival forms, whose warnings needn't apply to the forms that are used."}, "results": [{"model": "with 12 outer waters", "equation": "[Co(C₆H₅N₃)(H₂O)₅]³⁺ + e⁻ ⇌ [Co(C₆H₅N₃)(H₂O)₅]²⁺", "known_error": "Against 76 potentials that were measured, or follow from measured constants, ωB97M-V's values with 12 outer waters were 0.20 V off on average (34% of their mean size), with a mean error of +0.12. The other methods' average misses were: PBE0-D3(BJ) 0.19, r²SCAN-D4 0.31, CCSD(T) 0.08 (on 12). Between like-charged cases that differ only in the ion or the ligand, the 104 changes were off by 35% of their measured mean size, and 96% of the 83 of 0.2 V or more had the right sign. Within one oxidation state, the 46 changes were off by 14% of their measured mean size, and 100% of the 35 of 0.2 V or more had the right sign. The check of ωB97M-V, whose marks were 0.3 V, 50% and 85%, was passed. For the 11 with this case's charges, the mean error was +0.10, with a standard deviation of 0.11. For the 7 with this ion, the mean error was +0.07, with a standard deviation of 0.13. Too few have this ligand to give an error for those.", "scatter": "Independent searches of one solute's outer waters scatter by about 6 kJ/mol, which here is a standard deviation of about 0.08 in the value.", "standard potential against the hydrogen electrode, in V": {"ωB97M-V": 1.77, "PBE0-D3(BJ)": 1.94, "r²SCAN-D4": 0.99}, "agreement": "The 3 methods agree in sign, and span 0.95, or 54% of ωB97M-V's value. They share the structures and the model of the water, whose errors aren't in that spread."}, {"model": "with no outer waters", "equation": "[Co(C₆H₅N₃)(H₂O)₅]³⁺ + e⁻ ⇌ [Co(C₆H₅N₃)(H₂O)₅]²⁺", "known_error": "Against 76 potentials that were measured, or follow from measured constants, ωB97M-V's values with no outer waters were 0.47 V off on average (83% of their mean size), with a mean error of +0.43. The other methods' average misses were: PBE0-D3(BJ) 0.36, r²SCAN-D4 0.27, LC-ωPBE-D3(BJ) 0.44, CCSD(T) 0.29 (on 12). Between like-charged cases that differ only in the ion or the ligand, the 104 changes were off by 29% of their measured mean size, and 99% of the 83 of 0.2 V or more had the right sign. Within one oxidation state, the 46 changes were off by 18% of their measured mean size, and 100% of the 35 of 0.2 V or more had the right sign. The check of ωB97M-V, whose marks were 0.3 V, 50% and 85%, was missed. For the 11 with this case's charges, the mean error was +0.71, with a standard deviation of 0.29. For the 7 with this ion, the mean error was +0.54, with a standard deviation of 0.31. Too few have this ligand to give an error for those.", "standard potential against the hydrogen electrode, in V": {"ωB97M-V": 2.61, "PBE0-D3(BJ)": 2.62, "r²SCAN-D4": 1.75, "LC-ωPBE-D3(BJ)": 2.41}, "agreement": "The 4 methods agree in sign, and span 0.87, or 33% of ωB97M-V's value. They share the structures and the model of the water, whose errors aren't in that spread.", "in_another_continuum": {"ωB97M-V in C-PCM": 3.12}}], "free_energy's_parts_kJ_per_mol, with H₂ as the reductant": {"ωB97M-V energy in a vacuum": -72.3, "ωB97M-V SMD solvation": 986.4, "the protons' cited hydration": -1112.5, "B3LYP-D4 nuclear motion, with spin and symmetry": -53.5, "total with no outer waters": -252.0, "ωB97M-V change to the model with outer waters": 81.5, "total with 12 outer waters": -170.4}, "species": [{"species": "[Co(C₆H₅N₃)(H₂O)₅]³⁺", "spin": "singlet", "spins_tried": ["singlet", "quintet"], "coordination_number": 6, "shape": "octahedral", "opposite_each_other": ["H₂O and H₂O", "H₂O and H₂O", "H₂O and ring N (like atom 1) of C₆H₅N₃"], "bonds_to_the_centre": [{"donor": "ring N (like atom 1) of C₆H₅N₃", "B3LYP-D4_lengths_Å": [1.903], "ωB97M-V_bond_orders": [0.47]}, {"donor": "H₂O", "B3LYP-D4_lengths_Å": [1.916, 1.916, 1.917, 1.918, 1.943], "ωB97M-V_bond_orders": [0.36, 0.36, 0.36, 0.36, 0.31]}], "ωB97M-V_charges_e": {"Co": 1.49, "C₆H₅N₃": 0.35, "H₂O, on average": 0.23}, "the_ligands'_movable_protons_are_on": {"ring N (like atom 1)": 1}, "most_positive_proton": {"on": "O", "ωB97M-V_charge_e": 0.46, "B3LYP-D4_bond_length_Å": 0.976}, "ωB97M-V_levels_eV": {"highest filled": -9.592, "lowest empty": -1.526}, "ωB97M-V_dipole_D": 18.45, "ωB97M-V_SMD_solvation_energy_kJ_per_mol": -1781.1, "B3LYP-D4_zero_point_energy_kJ_per_mol": 631.3, "symmetry_number": 4, "searched": {"relaxations by the learned potential": 660, "constitutions ranked by DFT": 33, "forms that DFT began to relax": 27}, "other_forms": [{"form": "[Co(C₆H₅N₃)(H₂O)₅]³⁺", "spin": "quintet", "shape": "octahedral", "donors": {"ring N (like atom 1) of C₆H₅N₃": 1, "H₂O": 5}, "the_ligands'_movable_protons_are_on": {"ring N (like atom 2)": 1}, "free_energy_above_it_with_no_outer_waters_kJ_per_mol": {"ωB97M-V": 6.6, "PBE0-D3(BJ)": -11.1, "r²SCAN-D4": 48.2, "LC-ωPBE-D3(BJ)": 16.5}}, {"form": "[Co(C₆H₅N₃)(H₂O)₅]³⁺", "spin": "singlet", "shape": "octahedral", "donors": {"ring N (like atom 1) of C₆H₅N₃": 1, "H₂O": 5}, "the_ligands'_movable_protons_are_on": {"ring N (like atom 1)": 1}, "free_energy_above_it_with_no_outer_waters_kJ_per_mol": {"ωB97M-V": 7.5, "PBE0-D3(BJ)": 6.9, "r²SCAN-D4": 7.3, "LC-ωPBE-D3(BJ)": 7.3}}], "B3LYP-D4_harmonic_wavenumbers_cm⁻¹": "80i 46i 36 62 83 99 142 161 176 178 199 213 222 226 232 248 279 281 335 345 436 447 449 461 472 510 516 559 579 627 647 650 655 676 692 710 721 774 793 802 814 832 852 875 884 900 919 993 1018 1038 1068 1136 1152 1210 1271 1320 1331 1382 1432 1433 1483 1548 1584 1589 1593 1597 1605 1645 1676 3200 3210 3227 3254 3554 3656 3663 3678 3684 3692 3732 3735 3750 3755 3761", "B3LYP-D4_atoms_Å": "Co 0.000 0.000 0.000; C -1.365 -3.148 2.246; C -1.317 -4.456 2.753; C -0.243 -5.224 2.337; C 0.749 -4.716 1.452; C 0.703 -3.426 0.951; C -0.385 -2.636 1.367; N -0.779 -1.343 1.100; N -1.880 -1.054 1.729; N -2.241 -2.113 2.414; H -2.083 -4.833 3.431; H -0.149 -6.251 2.697; H 1.573 -5.370 1.159; H 1.463 -3.042 0.276; O 0.723 1.423 -1.108; O -1.713 0.371 -0.773; O 1.725 -0.424 0.719; O -0.229 1.283 1.406; O 0.273 -1.309 -1.375; H -3.091 -2.079 2.981; H 0.863 1.174 -2.040; H 1.572 1.788 -0.796; H -1.773 1.285 -1.113; H -2.463 0.261 -0.157; H 2.460 -0.308 0.088; H 1.939 0.132 1.493; H -1.020 1.128 1.959; H -0.304 2.200 1.079; H -0.376 -1.217 -2.098; H 1.155 -1.283 -1.791", "forms_compared_with_outer_waters": {"about": "Each is from its own search, and as DFT left it. Their free energies are by ωB97M-V and the learned potential's vibrations, and are unsure by about 10 kJ/mol. ", "forms": [{"form": "[Co(C₆H₅N₃)(H₂O)₅]³⁺", "spin": "singlet", "shape": "octahedral", "donors": {"ring N (like atom 1) of C₆H₅N₃": 1, "H₂O": 5}, "the_ligands'_movable_protons_are_on": {"ring N (like atom 1)": 1}, "free_energy_kJ_per_mol": 0}, {"form": "[Co(C₆H₅N₃)(H₂O)₅]³⁺", "spin": "quintet", "shape": "octahedral", "donors": {"ring N (like atom 1) of C₆H₅N₃": 1, "H₂O": 5}, "the_ligands'_movable_protons_are_on": {"ring N (like atom 2)": 1}, "free_energy_kJ_per_mol": 52}]}, "its_clusters_with_outer_waters": [{"hydrogen_bonds_given_to_the_outer_waters": 10, "hydrogen_bonds_taken_from_them": 2, "ωB97M-V_charge_on_them_e": 0.89, "B3LYP-D4_bonds_to_the_centre_Å": {"ring N (like atom 1) of C₆H₅N₃": [1.923], "H₂O": [1.91, 1.916, 1.926, 1.932, 1.938]}, "ωB97M-V_chemical_potential_less_that_with_no_outer_waters_kJ_per_mol": -86.9}], "the_first_cluster's_B3LYP-D4_atoms_Å": "Co 0.000 0.000 0.000; C -1.363 -2.855 2.644; C -1.303 -4.083 3.325; C -0.219 -4.890 3.024; C 0.772 -4.494 2.084; C 0.711 -3.286 1.410; C -0.391 -2.459 1.700; N -0.793 -1.220 1.257; N -1.888 -0.858 1.861; N -2.245 -1.814 2.687; H -2.066 -4.371 4.049; H -0.116 -5.856 3.522; H 1.611 -5.167 1.892; H 1.481 -2.991 0.702; O 0.874 1.189 -1.257; O -1.711 0.195 -0.826; O 1.670 -0.175 0.944; O -0.490 1.448 1.181; O 0.426 -1.472 -1.151; H -3.115 -1.700 3.267; H 0.452 1.284 -2.160; H 1.114 2.109 -0.945; H -1.860 1.023 -1.368; H -2.075 -0.577 -1.336; H 2.319 -0.724 0.431; H 2.124 0.701 1.125; H -1.314 1.176 1.630; H -0.719 2.329 0.689; H 0.132 -1.356 -2.108; H 1.403 -1.654 -1.167; O -1.004 3.643 -0.010; H -1.409 3.352 -0.860; H -0.080 3.886 -0.232; O -0.127 1.356 -3.713; H 0.483 1.664 -4.400; H -0.260 0.382 -3.855; O 1.724 3.571 -0.438; H 2.271 3.198 0.298; H 2.343 3.984 -1.060; O -2.819 -1.799 -2.246; H -3.732 -1.611 -2.514; H -2.851 -2.668 -1.813; O -0.478 -1.291 -3.609; H -1.395 -1.556 -3.380; H -0.127 -1.963 -4.246; O 2.847 2.135 1.562; H 2.326 2.347 2.380; H 3.779 2.097 1.824; O 0.498 -3.145 -5.350; H 0.749 -2.777 -6.213; H 1.305 -3.575 -5.025; O -4.507 -1.547 4.211; H -5.316 -1.410 3.691; H -4.477 -0.794 4.822; O -2.095 2.420 -2.231; H -2.967 2.581 -2.622; H -1.482 2.201 -2.972; O 3.063 -1.622 -0.821; H 3.691 -2.356 -0.752; H 3.452 -0.930 -1.415; O 3.527 0.611 -2.224; H 3.495 0.556 -3.191; H 2.617 0.854 -1.953; O 0.978 2.426 3.469; H 0.674 3.324 3.675; H 0.365 2.104 2.777"}, {"species": "[Co(C₆H₅N₃)(H₂O)₅]²⁺", "spin": "quartet", "spins_tried": ["quartet"], "ωB97M-V_⟨S²⟩": 3.755, "coordination_number": 6, "shape": "octahedral", "opposite_each_other": ["H₂O and H₂O", "H₂O and H₂O", "H₂O and ring N (like atom 1) of C₆H₅N₃"], "bonds_to_the_centre": [{"donor": "ring N (like atom 1) of C₆H₅N₃", "B3LYP-D4_lengths_Å": [2.103], "ωB97M-V_bond_orders": [0.21]}, {"donor": "H₂O", "B3LYP-D4_lengths_Å": [2.126, 2.128, 2.131, 2.137, 2.145], "ωB97M-V_bond_orders": [0.16, 0.16, 0.15, 0.15, 0.15]}], "ωB97M-V_charges_e": {"Co": 1.42, "C₆H₅N₃": 0.14, "H₂O, on average": 0.09}, "ωB97M-V_spin_on_the_centre": 2.79, "the_ligands'_movable_protons_are_on": {"ring N (like atom 1)": 1}, "most_positive_proton": {"on": "O", "ωB97M-V_charge_e": 0.435, "B3LYP-D4_bond_length_Å": 0.971}, "ωB97M-V_levels_eV": {"highest filled": -9.309, "lowest empty": 0.078}, "ωB97M-V_dipole_D": 7.58, "ωB97M-V_SMD_solvation_energy_kJ_per_mol": -794.7, "B3LYP-D4_zero_point_energy_kJ_per_mol": 608.3, "symmetry_number": 4, "searched": {"relaxations by the learned potential": 880, "constitutions ranked by DFT": 56, "forms that DFT began to relax": 19}, "B3LYP-D4_harmonic_wavenumbers_cm⁻¹": "27i 37 53 65 81 91 109 120 131 134 140 150 153 157 171 176 193 214 228 247 281 295 316 322 338 394 396 417 423 441 452 453 551 562 580 582 589 600 615 644 648 710 775 797 801 888 916 991 1018 1033 1052 1134 1148 1179 1266 1305 1322 1352 1426 1432 1485 1542 1581 1586 1588 1588 1606 1645 1680 3194 3205 3222 3230 3573 3730 3751 3752 3752 3754 3812 3826 3827 3828 3828", "B3LYP-D4_atoms_Å": "Co 0.000 0.000 0.000; C -1.450 2.152 3.450; C -1.649 2.308 4.832; C -1.138 1.298 5.633; C -0.458 0.174 5.090; C -0.262 0.023 3.726; C -0.772 1.044 2.901; N -0.763 1.217 1.536; N -1.379 2.324 1.235; N -1.793 2.894 2.356; H -2.174 3.171 5.242; H -1.263 1.363 6.717; H -0.081 -0.592 5.772; H 0.255 -0.840 3.308; O 0.716 -1.256 -1.574; O 1.746 -0.647 1.037; O -1.720 0.577 -1.144; O 1.073 1.556 -0.978; O -1.052 -1.678 0.772; H -1.553 0.722 -2.090; H 0.817 2.468 -0.762; H 0.524 -0.950 -2.475; H 2.547 -0.684 0.490; H -0.497 -2.340 1.215; H -2.300 3.779 2.315; H 1.995 -0.146 1.831; H -1.774 -1.490 1.393; H 0.407 -2.175 -1.542; H -2.104 1.410 -0.820; H 2.038 1.525 -0.880", "its_clusters_with_outer_waters": [{"hydrogen_bonds_given_to_the_outer_waters": 11, "hydrogen_bonds_taken_from_them": 4, "ωB97M-V_charge_on_them_e": 0.54, "B3LYP-D4_bonds_to_the_centre_Å": {"ring N (like atom 1) of C₆H₅N₃": [2.135], "H₂O": [2.085, 2.109, 2.168, 2.18, 2.2]}, "ωB97M-V_chemical_potential_less_that_with_no_outer_waters_kJ_per_mol": -12.4}], "the_first_cluster's_B3LYP-D4_atoms_Å": "Co 0.000 0.000 0.000; C -1.387 2.353 3.380; C -1.624 2.531 4.755; C -1.295 1.460 5.570; C -0.750 0.254 5.048; C -0.516 0.080 3.693; C -0.846 1.160 2.851; N -0.751 1.332 1.489; N -1.192 2.519 1.189; N -1.575 3.146 2.289; H -2.042 3.458 5.148; H -1.457 1.539 6.648; H -0.510 -0.556 5.740; H -0.100 -0.843 3.294; O 0.717 -1.334 -1.596; O 1.690 -0.510 1.153; O -1.674 0.387 -1.322; O 1.135 1.627 -0.905; O -1.058 -1.579 0.857; H -1.462 0.806 -2.194; H 0.657 2.482 -1.042; H 1.112 -0.789 -2.318; H 2.177 -1.286 0.787; H -1.101 -2.460 0.410; H -1.888 4.145 2.208; H 2.329 0.237 1.226; H -1.985 -1.331 1.105; H -0.063 -1.769 -2.007; H -2.448 0.867 -0.945; H 1.449 1.356 -1.800; O 1.506 0.565 -3.379; H 2.149 0.659 -4.097; H 0.629 0.870 -3.723; O -2.126 5.795 1.861; H -2.946 5.985 1.380; H -1.400 6.045 1.244; O -3.857 1.510 -0.118; H -3.722 2.389 0.271; H -4.689 1.572 -0.614; O -1.502 3.972 -3.586; H -1.186 4.004 -2.646; H -2.443 4.201 -3.550; O -1.805 -2.137 -2.454; H -2.085 -2.112 -3.381; H -2.009 -1.250 -2.077; O -1.055 1.330 -3.802; H -1.260 2.304 -3.826; H -1.594 0.924 -4.498; O -3.514 -0.686 1.582; H -3.705 0.091 1.010; H -4.257 -1.291 1.443; O 2.575 -2.749 -0.152; H 1.959 -2.392 -0.832; H 3.450 -2.742 -0.569; O 0.036 6.310 0.153; H 0.868 6.408 0.644; H -0.024 7.105 -0.400; O -0.426 3.871 -1.110; H -0.157 4.742 -0.740; H -0.904 3.433 -0.366; O 3.029 1.874 1.083; H 3.941 1.916 0.761; H 2.464 1.950 0.280; O -1.213 -3.943 -0.492; H -1.546 -3.478 -1.291; H -1.944 -4.507 -0.198"}], "run_times": ["a search by a learned potential (OrbMol-v2, with a cheap continuum), with single points and forces by B3LYP-D4 in C-PCM water in PySCF, 4 runs (30 to 33 atoms): 589 to 1,670 s each on 16 vCPUs (AMD EPYC).", "relaxation of the likeliest forms by B3LYP-D4 in C-PCM water, in PySCF, 6 runs (30 to 33 atoms): 407 to 4,288 s each on 16 vCPUs (AMD EPYC, Intel Xeon).", "a search by a learned potential (OrbMol-v2, with a cheap continuum and a closed-shell stand-in for the centre), with single points and forces by B3LYP-D4 in C-PCM water in PySCF (30 atoms): 885 s on 16 vCPUs (AMD EPYC).", "a search by a learned potential (OrbMol-v2, with a cheap continuum), with single points by B3LYP-D4 in C-PCM water in PySCF (3 atoms): 18 s on 8 vCPUs (AMD EPYC).", "relaxation of the likeliest forms by B3LYP-D4 in C-PCM water, in PySCF (3 atoms): 17 s on 4 vCPUs (AMD EPYC).", "vibrations by B3LYP-D4 in C-PCM water, in PySCF, 2 runs (2 to 3 atoms): 5 to 7 s each on 4 vCPUs (AMD EPYC).", "def2-TZVPD single points in PySCF, in four functionals in SMD water, and in ωB97M-V also in C-PCM and a vacuum, 2 runs (2 to 3 atoms): 5 to 11 s each on 4 vCPUs (AMD EPYC).", "def2-TZVPD single points in PySCF, in four functionals in SMD water, and in ωB97M-V also in C-PCM and a vacuum, 12 runs (30 to 33 atoms): 1,101 to 1,728 s each on 8 vCPUs (AMD EPYC, Intel Xeon).", "vibrations by B3LYP-D4 in C-PCM water, in PySCF, 2 runs (30 atoms): 1,935 to 2,287 s each on 16 vCPUs (Intel Xeon).", "vibrations by B3LYP-D4 in C-PCM water, in PySCF, 2 runs (30 atoms): 1,063 to 1,184 s each on 32 vCPUs (AMD EPYC).", "a search of outer waters by a learned potential (OrbMol-v2, with a cheap continuum), 3 runs (66 atoms): 1,508 to 2,354 s each on 32 vCPUs (AMD EPYC).", "relaxation with outer waters by B3LYP-D4 in C-PCM water, in PySCF, 3 runs (66 atoms): 2,494 to 5,836 s each on 32 vCPUs (AMD EPYC, Intel Xeon).", "def2-TZVPD single points in PySCF, in three functionals in SMD water, 3 runs (66 atoms): 2,142 to 3,016 s each on 32 vCPUs (AMD EPYC, Intel Xeon).", "vibrations with outer waters by B3LYP-D4 in C-PCM water, in PySCF, 10 runs (66 atoms): 2,836 to 4,814 s each on 32 vCPUs (AMD EPYC, Intel Xeon).", "a search by a learned potential (OrbMol-v2, with a cheap continuum), with single points by B3LYP-D4 in C-PCM water in PySCF, 2 runs (33 atoms): 611 to 902 s each on 16 vCPUs (AMD EPYC, Intel Xeon).", "relaxation by B3LYP-D4 in C-PCM water, in PySCF (2 atoms): 17 s on 4 vCPUs (AMD EPYC)."]}